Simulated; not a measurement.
{"formula": "CuV5O12", "space_group": "C2", "property": "dielectric response", "method": {"name": "PBEsol+U (U = 2.4 eV on V) perturbation theory, at 0 K, in its magnetic order and averaged over that order's domains", "program": "dft", "known_error": "In our tests of PBEsol on magnetic insulators, nearly all with a U, the electronic permittivity was typically 17% above the measured one (17 crystals, whose mean errors ran from 5 to 40%), and the static one typically 15% off, mostly too high, and at worst by about 43% (19, many measured at room temperature)."}, "notes": ["The indices and the reflectance, at normal incidence, hold well below the gap and above the vibrations, and the polarisability is by Clausius and Mossotti's relation. A single permittivity is a mean over directions, and the single index and the reflectance follow from the mean electronic permittivity. The principal indices are listed lowest first, and the birefringence is their spread.", "Tensors have x along a and y in the plane of a and b, and a Born tensor is that of the atom at its site's listed position, with a row for each direction of the field. An element's sites are numbered in the structure's order.", "The listed frequencies are harmonic, at Γ and transverse, with each degenerate set given once. Stability away from Γ wasn't calculated.", "The static permittivity is for a cell that keeps its shape, so it leaves out any part from a piezoelectric strain.", "The remaining notes are on the crystal's structure and ground state.", "r²SCAN binds monovalent Cu in oxides too weakly against divalent Cu and the metal, by about 0.1 eV for each Cu atom in our test against measurement. So it makes Cu₂O unstable against CuO and Cu, though the real one is stable.", "In our tests on oxides, the gap in r²SCAN with a U missed measured ones by 0.5 eV on average, and was about as often too wide as too narrow.", "r²SCAN+U can choose the wrong magnetic order, or give one to a crystal that really has none."], "caution": "Some of these results are doubtful; see the notes after them.", "values": {"static_permittivity": 14.6, "electronic_permittivity": 8.17, "ionic_permittivity": 6.41, "refractive_index": 2.86, "principal_refractive_indices": [2.594, 2.889, 3.072], "birefringence": 0.478, "reflectance_below_the_gap": 0.232, "electronic_polarisability_Å3_per_formula_unit": 40.0, "static_permittivity_tensor": [[15.0, 0, 0.8], [0, 14.3, 0], [0.8, 0, 14.5]], "electronic_permittivity_tensor": [[9.24, 0, 0.7], [0, 8.35, 0], [0.7, 0, 6.93]], "born_charges_e": [{"site": "Cu", "mean": 0.75, "tensor": [[0.85, 0, 0.26], [0, 0.46, 0], [0.07, 0, 0.93]]}, {"site": "V1", "mean": 4.75, "tensor": [[5.76, 0, 0.25], [0, 5.33, 0], [0.78, 0, 3.15]]}, {"site": "V2", "mean": 4.63, "tensor": [[3.81, -1.46, -0.37], [-1.16, 4.22, 0.43], [-1.03, -0.61, 5.86]]}, {"site": "V3", "mean": 4.2, "tensor": [[3.76, 0.38, -0.09], [-0.04, 3.53, 0.46], [-0.28, 0.33, 5.32]]}, {"site": "O1", "mean": -1.65, "tensor": [[-2.39, -0.27, -1.45], [0.3, -0.64, 0.06], [-0.94, -0.04, -1.93]]}, {"site": "O2", "mean": -1.98, "tensor": [[-3.54, -0.89, -0.4], [-1.53, -1.55, 0.01], [-0.26, 0.04, -0.84]]}, {"site": "O3", "mean": -2.32, "tensor": [[-1.22, 0.75, 1.12], [0.62, -1.38, -1.61], [1.09, -2.16, -4.38]]}, {"site": "O4", "mean": -2.23, "tensor": [[-2.06, 2.36, 0.16], [1.34, -3.81, -0.13], [-0.2, 0.5, -0.83]]}, {"site": "O5", "mean": -2.26, "tensor": [[-0.96, -0.6, 0.81], [-0.3, -1.21, 1.01], [1.28, 2.3, -4.62]]}, {"site": "O6", "mean": -1.13, "tensor": [[-0.71, -0.68, -0.03], [0.03, -2.06, -0.07], [-0.08, -0.2, -0.64]]}], "infrared_active_frequencies_cm-1": [48, 78, 89, 91, 105, 121, 121, 123, 160, 160, 180, 182, 187, 200, 211, 211, 213, 230, 242, 267, 271, 280, 287, 293, 307, 314, 327, 339, 344, 346, 359, 360, 379, 394, 403, 476, 521, 579, 581, 665, 680, 753, 767, 779, 801, 828, 856, 869, 882, 910, 921], "permittivity_that_each_adds": [0.18, 0.21, 0.24, 0.03, 0.29, 0.23, 0.01, 0.01, 0.05, 0.29, 0.02, 0.1, 0.04, 0.05, 0.06, 0.03, 0.01, 0.02, 0.01, 0.04, 0.03, 0.08, 0.0, 0.03, 0.24, 0.09, 0.02, 0.09, 0.26, 0.0, 0.36, 0.49, 0.0, 0.04, 0.22, 0.03, 0.0, 0.09, 0.01, 1.42, 0.01, 0.16, 0.02, 0.34, 0.19, 0.03, 0.16, 0.0, 0.03, 0.03, 0.02], "other_optical_frequencies_cm-1": [], "highest_polar_longitudinal_frequency_cm-1": 927}, "structure": {"cell": {"a": 9.858, "b": 8.831, "c": 5.806, "beta": 109.63}, "sites": [["Cu", "2a", 0, 0.9966, 0], ["V", "2b", 0, 0.8258, 0.5], ["V", "4c", 0.1978, 0.4965, 0.4838], ["V", "4c", 0.2063, 0.3143, 0.9979], ["O", "4c", 0.1119, 0.8308, 0.8728], ["O", "4c", 0.121, 0.9877, 0.4283], ["O", "4c", 0.1305, 0.4122, 0.1954], ["O", "4c", 0.1357, 0.6752, 0.4658], ["O", "4c", 0.1457, 0.3914, 0.6949], ["O", "4c", 0.1551, 0.1371, 0.987]], "relaxed_in": "r²SCAN+U (U = 1 eV on V)", "starting_structure": "a calculated one from the Materials Project"}, "ground_state": {"method": "r²SCAN+U", "program": "dft", "energy_above_hull_meV_per_atom": 23, "magnetic_order": "ferromagnetic"}, "notes_on_the_results": {"notes": ["In r²SCAN+U the gap is under 0.3 eV, so the crystal was relaxed again in PBEsol+U, with a U of 2.4 eV on V. These results are for that crystal, and the structure that is given is the one from which it began. The new cell is 0.2% smaller, and its gap on the k-mesh is 0.28 eV.", "The least direct gap is only 0.31 eV in PBEsol+U, whose gaps are usually too narrow, so the electronic permittivity and the figures that grow with it may be too large. In our tests r²SCAN's ε∞ was 7% above measurement in GaAs, but 29% in Cu₂O, whose band edge has d states.", "Of the 6.41 that the ions add to the mean permittivity, 1.42 comes from the vibration at 665 cm⁻¹ (kinetic energy 77% O and 23% V). The lowest vibration that adds 0.1 or more is at 48 cm⁻¹ (68% Cu, 19% O and 13% V), and adds 0.18. The polar vibrations' mean frequency, weighted by what each adds and taken over inverse squares, is 165 cm⁻¹.", "The lowest optical vibration's kinetic energy is 68% Cu, 19% O and 13% V, and the highest one's 74% O and 26% V.", "With so narrow a gap the electronic permittivity can be far off.", "A separate calculation in HSE06, on the structure that is given, gave a mean electronic permittivity of 5.37. HSE06 was usually the nearer to measurement in our tests on magnets, so this record's electronic permittivity and indices may be too high by more than its known error says. But with so narrow a gap HSE06's can be far off too.", "The remaining notes are on the crystal's structure and ground state.", "The crystal's relaxation began in space group C2 with 36 atoms in the primitive cell, and ended within 0.03 Å of a smaller cell in that group."]}, "run_times": {"this_property": ["PBEsol+U single point, 4 runs (spin-polarised): from 42 s (18 atoms, 175 k-points) to 3.8 min (36 atoms, 128 k-points) on 16 vCPUs (Intel Xeon), summing to 6.1 min.", "PBEsol+U search for the lowest filling of the orbitals (36 atoms, 9 k-points, spin-polarised, light settings): 19 min on 4 vCPUs (Intel Xeon).", "PBEsol+U relaxation, 2 runs (36 atoms, spin-polarised): 2.6 min (90 k-points, 2 steps) and 4.2 min (48 k-points, 8 steps) on 16 vCPUs (Intel Xeon).", "PBEsol+U single point with band energies, 2 runs (18 atoms, 175 k-points, spin-polarised): 73 s (bands at 53 k-points) and 2.2 min (bands at 298 k-points) on 16 vCPUs (Intel Xeon).", "PBEsol+U DFPT Γ-point phonons, permittivity and Born charges with their ground state (18 atoms, 175 k-points, 288-point k-mesh for the field's response in a reduced basis, spin-polarised): 7.3 h on 16 vCPUs (Intel Xeon).", "Together these used 122 vCPU-hours."]}}